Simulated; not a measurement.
{"formula": "Sc2Ag2Al", "space_group": "Cmmm", "property": "magnetic ground state among collinear orders", "method": {"name": "r²SCAN", "program": "dft", "known_error": "On metals with no moment on V to Ni or in an f shell in our tests, it told rightly whether a magnet has a net moment or is an antiferromagnet in 4 of 7, gave moments to 7 of 18 that have no magnetic order, and made weak magnets' moments several times too large. Its competing phases and elements may have used any of our builds. Put on one zero, their energies agreed within 0.13 meV per atom in nine of ten, but about one magnetic run in fifty ended in another state."}, "notes": ["The moments are spins alone, and a site's is that within a sphere whose radius is about 0.4 of its atom's shortest bond.", "The polarisation is averaged over about 0.1 eV."], "caution": "Some of these results are doubtful; see the notes after them.", "structure": {"cell": {"a": 4.395, "b": 13.981, "c": 3.143}, "sites": [["Sc", "4i", 0, 0.1116, 0], ["Ag", "4j", 0, 0.3068, 0.5], ["Al", "2c", 0.5, 0, 0.5]], "relaxed_in": "r²SCAN", "starting_structure": "a calculated one from the Alexandria database"}, "values": {"magnetic_order": "ferromagnetic", "kind_of_order_is_decided_in_this_method": false, "net_moment_μB_per_formula_unit": 0.49, "magnetisation_T": 0.059, "site_moments_μB": {"Sc": 0.14}, "spin_polarisation_at_fermi_level_percent": 27, "list_of_orders": [{"order": "parallel spins", "energy_meV_per_magnetic_atom": -0.9}, {"order": "no moments", "energy_meV_per_magnetic_atom": 0}]}, "ground_state": {"method": "r²SCAN", "program": "dft", "energy_above_hull_meV_per_atom": 73}, "notes_on_the_results": {"notes": ["By their coarse meshes of k-points, the list's energies can be several meV off.", "The magnetic order is undecided, since the lowest states are too close to rank with confidence. One of them has no moments, and the values are for another. DFT often gives a metal weak moments that the real one lacks, so this one's may not be real.", "No state is clearly lower than this one, of those found from eight collinear starts. The list's distances and energies, per Sc, are from rougher runs with fewer k-points, on the structure relaxed from parallel spins. With the two compared states relaxed and with the full k-points, the best other state lies 2.6 meV per Sc higher. One rougher run, whose opposed spins are slight within the atomic spheres, ended 2.1 meV per Sc below parallel spins, and isn't counted among the other states."]}}